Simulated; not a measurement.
{"formula": "Zr2CoCuSn2", "space_group": "P3m1", "property": "relaxed structure and formation energy", "method": {"name": "r²SCAN", "program": "dft", "known_error": "On magnetic metals in our tests, it missed measured formation enthalpies by 0.08 eV per atom and volumes by 2% on average. Its competing phases and elements may have used one too. Put on one zero, their energies agreed within 0.13 meV per atom in nine of ten, but about one magnetic run in fifty ended in another state."}, "notes": ["A learned potential took the relaxation's first steps, and DFT finished it. No distortion of lower symmetry was looked for, except any that an order of spins or orbitals brings, so the crystal may be unstable against one.", "The values with spin–orbit coupling rest on a further run, with no atom moved and the spins started along c. All the others leave it out.", "The hull is built from a list of measured and predicted phases of these elements, in the same method. Most of those were relaxed by a learned potential and then loosely by DFT, which in a few left the potential's cell as it was.", "In our tests the cohesive energies of 22 transition metals missed by 0.4 eV per atom on average, and a compound carries its elements' errors in proportion.", "A label such as Zr1 counts that element's sites, in the structure's order.", "Our list of phases has no other structure of this formula, so none was compared.", "The relaxed crystal is itself among the listed phases, one from the Materials Project.", "r²SCAN puts the magnetic metals Cr, Fe and Co too low in energy beside many of their compounds, so one that has been made can seem unstable, most of all where that element is among its competing phases. In our tests, the formation energies of CoSb, Co₂P, Zr₂Co, HfCo₂, FeGe, FeSi and Cr₃Si lay about 0.1 to 0.2 eV per atom above measured ones, but those of Pt's alloys with Cr or Fe (CrPt₃, FePt, FePt₃ and Fe₃Pt) lay about as far below. r²SCAN puts grey tin, the reference for Sn, about 0.1 eV per atom too far below white tin, the metal (against the real difference in Mehl et al., arXiv:2010.07168). So a metal's formation energy can be about 0.1 eV too high for each Sn atom, as our fit to measured intermetallics also finds, with a wide scatter. That changes its energy above the hull only where elemental Sn is a competing phase."], "caution": "Some of these results are doubtful; see the notes after them.", "values": {"formation_energy_eV_per_atom": -0.465, "energy_above_hull_meV_per_atom": 0, "cohesive_energy_eV_per_atom": 4.89, "band_gap_eV": 0.0, "states_at_fermi_level_per_eV_per_atom": 0.08, "unenhanced_sommerfeld_coefficient_mJ_per_K2_per_mol_of_atoms": 0.18, "density_g_per_cm3": 8.04, "volume_Å3_per_atom": 18.68, "magnetic_order": "antiferromagnetic", "kind_of_order_is_decided_in_this_method": true, "net_moment_μB_per_formula_unit": 0.0, "formation_energy_with_spin_orbit_eV_per_atom": -0.466, "band_gap_with_spin_orbit_eV": 0.0, "states_at_fermi_level_with_spin_orbit_per_eV_per_atom": 0.08, "dimensions_of_bonding": 3, "is_polar": true, "nearest_neighbours_Å": {"Co–Sn": 2.61, "Cu–Sn": 2.61, "Zr–Co": 2.68, "Zr–Cu": 2.75}, "neighbours": {"Zr1": "3 Co at 2.68 Å, 6 Sn (3 at 3.01 and 3 at 3.03 Å), 2 Zr at 3.30 and 3.56 Å and 3 Cu at 3.49 Å", "Zr2": "3 Cu at 2.75 Å, 6 Sn (3 at 2.99 and 3 at 3.12 Å), 2 Zr at 3.30 and 3.56 Å and 3 Co at 3.43 Å", "Co": "4 Sn (3 at 2.61 and 1 at 2.65 Å) and 6 Zr (3 at 2.68 and 3 at 3.43 Å)", "Cu": "4 Sn (3 at 2.61 and 1 at 2.77 Å) and 6 Zr (3 at 2.75 and 3 at 3.49 Å)", "Sn1": "3 Cu at 2.61 Å, 1 Co at 2.65 Å and 6 Zr (3 at 3.03 and 3 at 3.12 Å)", "Sn2": "3 Co at 2.61 Å, 1 Cu at 2.77 Å and 6 Zr (3 at 2.99 and 3 at 3.01 Å)"}, "lowest_mixture_of_other_formulas": [{"formula": "ZrCuSn", "space_group": "Pnma", "share_of_atoms": 0.5, "formation_energy_eV_per_atom": -0.432, "structure_is_from": "the Materials Project"}, {"formula": "Co2ZrSn", "space_group": "Fm-3m", "share_of_atoms": 0.333, "formation_energy_eV_per_atom": -0.396, "structure_is_from": "the Materials Project"}, {"formula": "Zr5Sn4", "space_group": "P6_3/mcm", "share_of_atoms": 0.125, "formation_energy_eV_per_atom": -0.65, "structure_is_from": "the Materials Project"}, {"formula": "ZrSn2", "space_group": "Fddd", "share_of_atoms": 0.042, "formation_energy_eV_per_atom": -0.434, "structure_is_from": "the Materials Project"}], "energy_above_that_mixture_meV_per_atom": -17}, "structure": {"cell": {"a": 4.346, "c": 6.851}, "sites": [["Zr", "1a", 0, 0, 0], ["Zr", "1a", 0, 0, 0.481], ["Co", "1b", "1/3", "2/3", 0.1387], ["Cu", "1c", "2/3", "1/3", 0.6469], ["Sn", "1b", "1/3", "2/3", 0.7521], ["Sn", "1c", "2/3", "1/3", 0.2431]], "relaxed_in": "r²SCAN", "before_relaxation": {"source": "a calculated one from the Materials Project", "space_group": "P3m1", "cell": {"a": 4.39, "c": 6.836}, "sites": [["Zr", "1a", 0, 0, 0], ["Zr", "1a", 0, 0, 0.4817], ["Co", "1b", "1/3", "2/3", 0.143], ["Cu", "1c", "2/3", "1/3", 0.6553], ["Sn", "1b", "1/3", "2/3", 0.7525], ["Sn", "1c", "2/3", "1/3", 0.2428]]}}, "notes_on_the_results": {"notes": ["The states at the Fermi level are averaged over about 0.1 eV. Its bands overlap so little that this average may be what gives it most of them, so they and the Sommerfeld coefficient are only rough.", "The formation energy is relative to ω-Zr (lower in r²SCAN than its usual form), ferromagnetic fcc Co (lower in r²SCAN than its usual form), fcc Cu and grey Sn.", "Only some starts reach its moments, and DFT often gives such a metal moments that the real one lacks, so this one's may not be real.", "It has no gap, as the valence and conduction bands overlap, by at least 0.16 eV.", "With spin–orbit coupling it has no gap, as the valence and conduction bands overlap by at least 0.16 eV. Without it there is none, as they overlap by at least 0.16 eV. The two overlaps come from different k-points, so a change in them needn't all be the coupling's."]}, "run_times": {"relaxation_and_ground_state": ["r²SCAN single point, 12 runs: from 5 s (6 atoms, 320 k-points, light settings) to 2.5 min (12 atoms, 256 k-points, spin-polarised, light settings) on 4 vCPUs, summing to 6.7 min.", "r²SCAN relaxation, 4 runs (6 atoms, 450 k-points, spin-polarised): from 35 s (6 steps) to 87 s (5 steps) on 4 vCPUs, summing to 3.6 min.", "r²SCAN relaxation (12 atoms, 168 k-points, spin-polarised, 4 steps): 37 s on 16 vCPUs (AMD EPYC).", "r²SCAN single point (12 atoms, 486 k-points, spin-polarised): 9.8 min on 4 vCPUs (Intel Xeon 6975P-C).", "r²SCAN single point with band energies (12 atoms, 486 k-points, bands at 294 k-points, spin-polarised): 89 s on 16 vCPUs (AMD EPYC).", "r²SCAN single point with band energies (12 atoms, 486 k-points, bands at 14 k-points, spin-polarised): 10 min on 4 vCPUs (Intel Xeon 6975P-C).", "r²SCAN single point with density of states (12 atoms, 105 k-points, 840-point k-mesh for the density of states, spin-polarised): 5 s on one H100 GPU.", "r²SCAN+SOC single point with density of states, 2 runs (12 atoms, 105 k-points, 840-point k-mesh for the density of states): 5.9 to 7.9 min each on 16 vCPUs (AMD EPYC).", "r²SCAN+SOC single point with band energies, 2 runs (12 atoms, 105 k-points, bands at 14 k-points): 2.8 to 2.9 min each on 16 vCPUs (AMD EPYC).", "Together these used 7.8 vCPU-hours and 5 s of an H100."]}}